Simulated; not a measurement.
{"formula": "FeNi2Pt", "space_group": "I-4m2", "property": "relaxed structure and formation energy", "method": {"name": "r²SCAN", "program": "dft", "known_error": "On magnetic metals in our tests, it missed measured formation enthalpies by 0.08 eV per atom and volumes by 2% on average. Its competing phases and elements may have used any of our builds. Put on one zero, their energies agreed within 0.13 meV per atom in nine of ten, but about one magnetic run in fifty ended in another state."}, "notes": ["A learned potential took the relaxation's first steps, and DFT finished it. No distortion of lower symmetry was looked for, except any that an order of spins or orbitals brings, so the crystal may be unstable against one.", "The values with spin–orbit coupling rest on a further run, with no atom moved and the spins started along c. All the others leave it out.", "The hull is built from a list of measured and predicted phases of these elements, in the same method. Most of those were relaxed by a learned potential and then loosely by DFT, which in a few left the potential's cell as it was.", "In our tests the cohesive energies of 22 transition metals missed by 0.4 eV per atom on average, and a compound carries its elements' errors in proportion.", "The states at the Fermi level are averaged over about 0.1 eV.", "A label such as Ni1 counts that element's sites, in the structure's order.", "The formation energy is relative to ferromagnetic bcc Fe, ferromagnetic fcc Ni and fcc Pt.", "r²SCAN puts the magnetic metals Cr, Fe and Co too low in energy beside many of their compounds, so one that has been made can seem unstable, most of all where that element is among its competing phases. In our tests, the formation energies of CoSb, Co₂P, Zr₂Co, HfCo₂, FeGe, FeSi and Cr₃Si lay about 0.1 to 0.2 eV per atom above measured ones, but those of Pt's alloys with Cr or Fe (CrPt₃, FePt, FePt₃ and Fe₃Pt) lay about as far below.", "r²SCAN can give a metal moments that are too large, or that the real one lacks, and can choose the wrong order."], "structure": {"cell": {"a": 3.669, "c": 7.278}, "sites": [["Fe", "2a", 0, 0, 0], ["Ni", "2b", 0, 0, 0.5], ["Ni", "2c", 0, 0.5, 0.25], ["Pt", "2d", 0, 0.5, 0.75]], "relaxed_in": "r²SCAN", "before_relaxation": {"source": "a calculated one from the Alexandria database", "space_group": "I-4m2", "cell": {"a": 3.69, "c": 7.344}, "sites": [["Fe", "2a", 0, 0, 0], ["Ni", "2b", 0, 0, 0.5], ["Ni", "2c", 0, 0.5, 0.25], ["Pt", "2d", 0, 0.5, 0.75]]}}, "values": {"formation_energy_eV_per_atom": -0.211, "energy_above_hull_meV_per_atom": 32, "cohesive_energy_eV_per_atom": 5.12, "band_gap_eV": 0.0, "states_at_fermi_level_per_eV_per_atom": 0.97, "unenhanced_sommerfeld_coefficient_mJ_per_K2_per_mol_of_atoms": 2.29, "density_g_per_cm3": 12.49, "volume_Å3_per_atom": 12.24, "magnetic_order": "ferromagnetic", "kind_of_order_is_decided_in_this_method": true, "net_moment_μB_per_formula_unit": 5.0, "formation_energy_with_spin_orbit_eV_per_atom": -0.207, "band_gap_with_spin_orbit_eV": 0.0, "states_at_fermi_level_with_spin_orbit_per_eV_per_atom": 0.95, "dimensions_of_bonding": 3, "is_polar": false, "nearest_neighbours_Å": {"Fe–Ni": 2.58, "Fe–Pt": 2.58, "Ni–Ni": 2.58}, "neighbours": {"Fe": "8 Ni (4 at 2.58 and 4 at 2.59 Å) and 4 Pt at 2.58 Å [cuboctahedron]", "Ni1": "4 Ni at 2.58 Å, 4 Pt at 2.58 Å and 4 Fe at 2.59 Å [cuboctahedron]", "Ni2": "4 Fe at 2.58 Å, 4 Ni at 2.58 Å and 4 Pt at 2.59 Å [cuboctahedron]", "Pt": "4 Fe at 2.58 Å and 8 Ni (4 at 2.58 and 4 at 2.59 Å) [cuboctahedron]"}, "shortest_distances_of_other_pairs_Å": {"Fe–Fe": 3.67, "Pt–Pt": 3.67}, "lowest_mixture_of_other_formulas": [{"formula": "Fe2Ni3Pt3", "space_group": "Pmmm", "share_of_atoms": 0.5, "formation_energy_eV_per_atom": -0.266, "structure_is_from": "Alexandria"}, {"formula": "Fe2Ni5Pt", "space_group": "Pbam", "share_of_atoms": 0.5, "formation_energy_eV_per_atom": -0.176, "structure_is_from": "Alexandria"}], "energy_above_that_mixture_meV_per_atom": 11}, "notes_on_the_results": {"notes": ["The crystal lies 32 meV per atom above another structure of this formula, one from Alexandria in space group P4/mmm. That structure has a formation energy of −0.242 eV per atom and 12.2 Å³ per atom, and is listed with 4 atoms in its primitive cell. On its own mesh of k-points, that structure's gap is zero in r²SCAN."]}, "run_times": {"relaxation_and_ground_state": ["The learned potential PET-OMat, first guess at the structure, which DFT may not use (4 atoms): 13 s on 4 vCPUs (AMD EPYC).", "r²SCAN single point, 11 runs: from 7 s (4 atoms, 864 k-points, light settings) to 60 s (16 atoms, 243 k-points, spin-polarised, light settings) on 4 vCPUs, summing to 4.3 min.", "r²SCAN single point, 4 runs (spin-polarised): from 16 s (8 atoms, 512 k-points, light settings) to 31 s (16 atoms, 484 k-points) on 16 vCPUs (AMD EPYC), summing to 85 s.", "r²SCAN relaxation (4 atoms, 800 k-points, spin-polarised, 6 steps): 21 s on 4 vCPUs (Intel Xeon).", "r²SCAN relaxation, 4 runs (spin-polarised): from 15 s (8 atoms, 384 k-points, 5 steps) to 30 s (8 atoms, 392 k-points, 7 steps) on 16 vCPUs (AMD EPYC), summing to 97 s.", "r²SCAN single point with band energies (4 atoms, 4,500 k-points, bands at 392 k-points, spin-polarised): 17 s on 16 vCPUs (AMD EPYC).", "r²SCAN single point with density of states (4 atoms, 3,456 k-points, spin-polarised): 17 s on 16 vCPUs (AMD EPYC).", "r²SCAN+SOC single point with density of states (4 atoms, 3,456 k-points): 44 s on 16 vCPUs (AMD EPYC).", "Together these used 89 vCPU-minutes."]}}